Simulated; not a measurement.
{"formula": "CsRbAuH3", "space_group": "P6_3/mmc", "property": "electric field gradients and quadrupole couplings", "method": {"name": "r²SCAN", "program": "dft", "known_error": "These runs use's own PAW data, which differ from the ground state's."}, "notes": ["The gradients are for atoms at rest. Vzz is the tensor's principal value of largest size. A coupling is the size of eQVzz/h, for the isotope's tabulated quadrupole moment Q (Stone, IAEA, INDC(NDS)-0833, 2021).", "Spin–orbit coupling is left out, which can move the gradients at and beside Au. In our tests it moved some heavy elements' by next to nothing, and Bi's in Bi₂Se₃ by over half.", "Our tests had no ²H.", "The remaining notes are on the crystal's structure and ground state.", "The gap in r²SCAN is typically 20 to 30% too narrow, by our tests."], "values": {"sites": {"Cs": {"Vzz_1e21_V_per_m2": 8.01, "asymmetry": 0.0, "isotope": "133Cs", "quadrupole_coupling_size_MHz": 0.664, "highest_NQR_line_MHz": 0.142}, "Rb": {"Vzz_1e21_V_per_m2": 1.34, "asymmetry": 0.0, "isotope": "87Rb", "quadrupole_coupling_size_MHz": 4.32, "highest_NQR_line_MHz": 2.16}, "Au": {"Vzz_1e21_V_per_m2": 96.6, "asymmetry": 0.0, "Vzz_axis": "along c", "isotope": "197Au", "quadrupole_coupling_size_MHz": 1278, "highest_NQR_line_MHz": 639}, "H": {"Vzz_1e21_V_per_m2": 0.89, "asymmetry": 0.17, "isotope": "2H", "quadrupole_coupling_size_MHz": 0.061, "highest_NQR_line_MHz": 0.049}}}, "structure": {"cell": {"a": 6.742, "c": 7.355}, "sites": [["Cs", "2c", "1/3", "2/3", 0.25], ["Rb", "2a", 0, 0, 0], ["Au", "2d", "1/3", "2/3", 0.75], ["H", "6h", 0.814, 0.628, 0.25]], "relaxed_in": "r²SCAN", "starting_structure": "a calculated one from the Alexandria database"}, "ground_state": {"method": "r²SCAN", "program": "dft", "energy_above_hull_meV_per_atom": 42, "magnetic_order": "none"}, "notes_on_the_results": {"notes": ["By Löwdin's projections in the DFT code, Au's d orbitals hold 9.68 electrons, and dxy + dx²−y² − (dxz + dyz)/2 − dz² is −0.04, with z along the axis of Vzz. These counts move charge from anions to cations, so they compare only between sites with like neighbours, and to about 0.03 electron. A positive imbalance makes Vzz more positive, but uneven p orbitals, which aren't counted, often outweigh it.", "The gradient at Au is less sure than the known error says. Those of linear gold(I) were 11 to 38% too small, and those of square-planar gold(III) up to 1.9 mm/s off, most of all where the measured one is near zero."]}, "run_times": {"this_property": ["r²SCAN single point with electric field gradients (12 atoms, 180 k-points): 15 s on 4 vCPUs (Intel Xeon).", "r²SCAN single point (12 atoms, 180 k-points): 13 s on 4 vCPUs (Intel Xeon).", "Together these used 1.9 vCPU-minutes."]}}